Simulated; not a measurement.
{"formula": "KGaOS", "space_group": "Pmc2_1", "property": "effective masses", "method": {"name": "r²SCAN without spin–orbit coupling or phonons, as the bare bands' conductivity masses, averaged over each edge's carriers at 300 K", "program": "The DFT code and BoltzTraP2 26.3.1", "known_error": "In our tests against HSE06 with spin–orbit coupling, r²SCAN's mean masses were 8% off for the electrons of 12 semiconductors and 13% off for the holes of nine, which were mostly too light."}, "notes": ["A carrier's mass is the harmonic mean over directions.", "The distance to the next band is the least at one k-point, among the states within 0.1 eV of the edge.", "Coordinates of k are in the reciprocal axes of the conventional cell.", "The remaining notes are on the crystal's structure and ground state.", "The gap in r²SCAN is typically 20 to 30% too narrow, by our tests."], "structure": {"cell": {"a": 3.697, "b": 7.707, "c": 6.029}, "sites": [["K", "2a", 0, 0.214, 0], ["Ga", "2b", 0.5, 0.3824, 0.4491], ["O", "2b", 0.5, 0.438, 0.149], ["S", "2a", 0, 0.2069, 0.5011]], "relaxed_in": "r²SCAN", "starting_structure": "a calculated one from the Open Quantum Materials Database"}, "values": {"electron_mass_mₑ": 0.33, "electron_masses_by_direction_mₑ": {"along a": 0.22, "along b": 0.41, "along c": 0.48}, "electron_density_of_states_mass_mₑ": 0.34, "effective_density_of_conduction_states_at_300_K_per_cm3": 5.1e+18, "conduction_bottom_at": "Γ", "distance_to_the_next_conduction_band_eV": 1.87, "hole_mass_mₑ": 1.5, "hole_masses_by_direction_mₑ": {"along c": 0.93, "along a": 1.8, "along b": 3.0}, "hole_density_of_states_mass_mₑ": 1.6, "effective_density_of_valence_states_at_300_K_per_cm3": 4.9e+19, "valence_top_at": "zone-boundary point k = (0.5, 0.5, 0)", "distance_to_the_next_valence_band_eV": 0.2}, "ground_state": {"method": "r²SCAN", "program": "dft", "energy_above_hull_meV_per_atom": 57, "magnetic_order": "none"}, "run_times": {"this_property": ["r²SCAN single point with band energies, 2 runs (8 atoms, 48 k-points): 9 s (bands at 119 k-points) and 30 s (bands at 69 k-points) on 4 vCPUs (Intel Xeon).", "r²SCAN single point with band energies, 4 runs (8 atoms, 48 k-points): from 11 s to 20 s (both of those: bands at 320 k-points) on 16 vCPUs (Intel Xeon), summing to 57 s.", "BoltzTraP2, band interpolation and Boltzmann transport (8 atoms, 4 bands, 573 irreducible k-points): 28 s on 4 vCPUs (AMD EPYC).", "Together these used 20 vCPU-minutes."]}}